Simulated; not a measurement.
{"formula": "TaS2", "space_group": "P6_3/mmc", "property": "orbital make-up of the electronic states", "method": {"name": "r²SCAN+rVV10, with Löwdin's projections of the states", "program": "our DFT code", "known_error": "In our tests on 61 crystals, our DFT code and VASP agreed within 0.05 eV on a centre and 1 point on a share nine times in ten, but another choice of orbitals often changes a share by 10 to 60% of itself, and typically moves a centre by 0.1 eV, or by 0.3 for an early metal's d and 0.7 for a metal's p."}, "notes": ["Our DFT code projects the states on free atoms' orbitals, made orthogonal by Löwdin's method, and our own script averages over energy, so counts and shares are approximate.", "A shell's centre is the mean energy of the middle 80% of its filled states, over all its element's atoms, and its marks are the means around their 10% and 90% points. Its count includes its share of the bonds, so a formally empty shell has one too.", "Energies are from the valence-band top, and states are counted down to −17 eV. A shell may have gaps between its marks, so its centre is a mean and needn't be a level. Weight in a distant band can pull a mark far out, and the centre too.", "The shares of the highest filled and the lowest empty state are means over any states that are degenerate with them. Those within 0.3 eV can differ, since a flatter band nearby can outweigh that state.", "The rest of the states lies in shells that aren't named, such as most elements' outer s, or in no orbital, as between the atoms. Most metals' empty p shells aren't projected on, so their neighbours' counts and shares take in part of that weight.", "These states are calculated without spin–orbit coupling, which would split Ta 5d, and could mix or swap the make-up of the band edges.", "The remaining notes are on the crystal's structure and ground state.", "The ground state's two gaps alone don't show whether spin–orbit coupling has inverted the bands.", "The magnetic orders were compared without spin–orbit coupling, which is strong on Ta, and can change which is lowest.", "r²SCAN+rVV10 can choose the wrong magnetic order, or give one to a crystal that really has none."], "caution": "The crystal's structure or ground state is in some doubt; see the notes after the results.", "values": {"filled_shells": {"Ta 5d": {"electrons_per_atom": 3.8, "centre_eV": null, "lower_mark_eV": null, "upper_mark_eV": -0.4}, "S 3p": {"electrons_per_atom": 4.4, "centre_eV": -3.26, "lower_mark_eV": -5.5, "upper_mark_eV": -1.3}}, "shares_within_0.3_eV_of_the_valence_band_top_percent": {"Ta 5d": 71, "S 3p": 23, "the rest": 6}, "shares_within_0.3_eV_of_the_conduction_band_bottom_percent": {"Ta 5d": 76, "S 3p": 19, "the rest": 6}, "shares_of_the_highest_filled_state_percent": {"Ta 5d": 70, "S 3p": 23, "the rest": 7}, "shares_of_the_lowest_empty_state_percent": {"Ta 5d": 78, "S 3p": 16, "the rest": 6}}, "structure": {"cell": {"a": 3.324, "c": 12.227}, "sites": [["Ta", "2b", 0, 0, 0.25], ["S", "4f", "1/3", "2/3", 0.1226]], "relaxed_in": "r²SCAN+rVV10", "starting_structure": "a measured one from the Crystallography Open Database"}, "ground_state": {"method": "r²SCAN+rVV10", "program": "our DFT code", "energy_above_hull_meV_per_atom": 0, "magnetic_order": "antiferromagnetic"}, "notes_on_the_results": {"notes": ["Part of Ta 5d lies far down, among the s bands, which pull its lower mark down to −9.8 eV, and can pull its centre too, which comes out at −3.46 eV, so neither is given as a value.", "The remaining notes are on the crystal's structure and ground state.", "In its magnetic order, a distortion shifts atoms by up to 0.01 Å, which is averaged out in the structure that is given.", "Calculated moments can open a gap as narrow as this crystal's in one that is really a metal, as r²SCAN's do in TaSe₂, though a real gap may also be wider."]}, "run_times": {"this_property": ["Our DFT code, r²SCAN+rVV10 single point with density of states (24 atoms, 81 k-points, 425-point k-mesh for the density of states, spin-polarised): 76 s on 16 vCPUs (Intel Xeon)."]}}